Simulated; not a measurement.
{"formula": "BiIn2Se4", "space_group": "P4/nnc", "property": "point defect", "of": {"defect": "S on Se's site"}, "method": {"name": "r²SCAN+rVV10 supercell at one k-point, searched from several starting structures in PBEsol, corrected for its size, and set against HSE06's band edges", "program": "VASP 6.6.1, with our DFT code for the band edges and the permittivity, and pydefect 0.10.1 for the correction"}, "notes": ["Charges from +4 to −2 were calculated, in a supercell of 56 atoms whose images lie 11.1 Å apart. There, at one mean-value k-point, away from Γ, VASP relaxed 24 defect structures with PBEsol, and then, with r²SCAN+rVV10, the best at each charge that the defect held. A relaxation stops, often at its first step in the second functional, once it is predicted to gain under 4 meV more in the first or 8 meV in the second, and that gain is counted. One that runs out of steps may have up to 50 meV left. The size correction (after Kumagai and Oba) uses a static permittivity of 10.6 to 19.8 by axis.", "The remaining notes are on the crystal's structure and ground state.", "Without spin–orbit coupling, the gap in r²SCAN+rVV10 of a compound of Pb, Bi or Po can be far wider than the real one, as it is in PbTe and Bi₂Te₃.", "With spin–orbit coupling a gap in r²SCAN+rVV10 is usually too narrow, so it needn't be nearer the real one than the gap without."], "caution": "Some of these results are doubtful; see the notes after them.", "structure": {"origin_choice": 2, "cell": {"a": 7.837, "c": 13.611}, "sites": [["Bi", "4e", 0.25, 0.25, 0.1322], ["In", "4c", 0.25, 0.75, 0.75], ["In", "4d", 0.25, 0.75, 0], ["Se", "16k", 0.064, 0.5789, 0.1257]], "relaxed_in": "r²SCAN+rVV10", "starting_structure": "a guess, made by putting other elements into another crystal's structure, and relaxing or resizing it with learned potentials"}, "values": {"host_band_gap_eV": 2.29, "stable_charges": [0, -2], "further_charges_may_be_stable": true, "transition_levels": [{"charges": "0/-2", "above_valence_band_eV": 2.12, "below_conduction_band_eV": 0.17}], "formation_energy_with_fermi_level_at_valence_band_top_eV": {"0": 0.13, "-2": 4.36}, "formation_energy_with_fermi_level_in_mid_gap_eV": 0.13, "growth_for_these_energies": {"favours_the_defect": "most", "chemical_potentials_from_elements_at_0_K_eV": {"S": -0.87, "Se": -0.73}, "in_equilibrium_with": ["solid Bi₂Se₃ from the Materials Project", "solid BiInSe (structure by analogy)", "solid In₂S₃ from the Materials Project"]}}, "ground_state": {"method": "r²SCAN+rVV10", "program": "our DFT code", "energy_above_hull_meV_per_atom": 0, "magnetic_order": "none"}, "notes_on_the_results": {"notes": ["Aligned by the mean electrostatic potential, HSE06's valence-band top lies 0.19 eV below r²SCAN+rVV10's, and its conduction-band bottom 0.16 eV above r²SCAN+rVV10's, whose gap is 1.94 eV with the supercell's settings. These values leave out spin–orbit coupling, which narrows the ground state's gap by 0.46 eV. Unless it is said below, a deep level stays put while those edges move, so its depth changes by that edge's shift.", "The level (0/−2) is where those two charges cross, but the charge −1 may be stable between them, since its hole might trap itself in so polar a crystal, and no distortion that would trap it was calculated. The charge of 0 may not be stable at all, since the state at a charge of −1 may lie lower.", "At a charge of 0, it has 2 In at 2.50 Å and 1 Bi at 2.85 Å, where Se had 2 In at 2.61 Å and 1 Bi at 2.96 Å. At a charge of +2, it has 2 In at 2.50 Å and 1 Bi at 2.85 Å, where Se had 2 In at 2.61 Å and 1 Bi at 2.96 Å, and one Bi atom has moved 1.3 Å off its site. At a charge of −2, it has 2 In at 2.49 Å and 1 Bi at 2.86 Å, where Se had 2 In at 2.61 Å and 1 Bi at 2.96 Å, and lies 0.3 Å off the site. At a charge of +4, it has 2 In at 2.53 to 2.59 Å and 1 Bi at 2.78 Å, where Se had 2 In at 2.61 Å and 1 Bi at 2.96 Å, and lies 0.4 Å off the site, and 2 Bi atoms have moved 1.3 Å off their sites.", "The following capture's numbers are only for information, and aren't settled, since the energy of one of its two charges isn't. At a charge of +1 the defect can capture an electron from the conduction-band bottom, which frees 2.13 eV. The atoms then move, by 9.5 amu^½ Å in mass-weighted distance, and give 0.47 eV to phonons, so the emission peaks at 1.67 eV. Of that relaxation, 0.10 eV is the correction for the cell's size, mostly for the ions' polarisation beyond it. The motion and its forces are only those within the cell. By the forces that set off that motion, the phonons' mean energy is 12 meV, and so the Huang–Rhys factor is 41. That makes the band 0.17 eV wide at half its height in the cold, and 0.37 eV at 300 K. The two states' parabolas cross 1.5 eV up, which is the classical barrier to capture without light. Any error in HSE06's gap passes into these energies. This capture is at the level (+1/0), 0.16 eV above the valence-band top and 2.13 eV below the conduction-band bottom. That isn't among the levels above, since the state at a charge of +1 misses being stable by 0.23 eV where it comes nearest. In that state the hole traps itself. It is shared by two Bi that were already bonded, and hold 22% and 20% of its orbital. Their bond lengthens from 3.21 to 3.25 Å. The first Bi's 4 bonds to Se, of 2.96 Å, shorten by 0.05 Å.", "At a charge of +4 and +2 at least one starting structure didn't settle, or rearranged the whole cell, and is left out.", "These further numbers aren't settled. A state at a charge of +3 isn't counted, since this method can't put a further, loosely held hole on the same footing as the trapped first one. If it is counted, then by r²SCAN+rVV10's own states, at +4, +3, +2, 0 and −2, without the trapped one, the metastable (+4/+3) lies 0.49 eV above the valence-band top. A carrier in a wide orbital is counted from its band edge there, and moves with it from r²SCAN to HSE06. The energy of so spread a hole depends on the cell. At its one k-point, the perfect crystal's highest filled level lies 0.08 eV below the valence-band top. With a calculated band mass of 1.6 free-electron masses, a hydrogen-like model would bind the hole at a charge of −1 by roughly 0.33 eV, though it doesn't hold for so tight an orbit.", "The charge +1 misses being stable by 0.23 eV. But its hole is taken to move with the valence-band top from r²SCAN to HSE06, which adds 0.19 eV, while those at +2 aren't, in much the same structure. So it may be stable, and its energy and levels aren't settled. Whether a charge more positive than 0 is stable isn't known, since that turns on an energy that this method can't give.", "These numbers aren't settled, and are only for information. With the Fermi level at the valence-band top, the formation energy came out at −0.99 eV at a charge of +4, −0.65 eV at +2 and −0.03 eV at +1. A localised carrier's energy is from an orbital of the distorted cell without it, and moves with its band edge from r²SCAN to HSE06. Counted from the valence-band top, the runs put the level (+4/+2) at 0.17 eV and the level (+2/0) at 0.39 eV.", "With the Fermi level less than 0.11 eV below the conduction-band bottom its energy is below zero, so it would form until it had pushed the Fermi level back.", "By this method, the last two electrons at a charge of −2 leave the spin as it was, and this S's bonds about as long. So they may be a pair that the perfect crystal would trap too, which wasn't calculated, and that charge may not be the defect's own. An electron that might trap itself beside it wasn't sought. Only the nearest neighbours are listed, so longer bonds may be left out.", "The remaining notes are on the crystal's structure and ground state.", "The ground state's band edges weren't searched for again with spin–orbit coupling, so its gap with that may be too wide."], "on_the_method": {"known_error": "This sort of defect wasn't checked systematically, but donors' levels deeper than 0.1 eV were 0.4 eV from measured ones on average, and anion vacancies' 0.6 eV; formation energies were 0.5 eV off for Schottky and Frenkel pairs, nearly all in halides, and a like calculation of neutral oxygen vacancies was 0.8 eV off."}}, "run_times": {"this_property": ["Our DFT code, r²SCAN single point (28 atoms, 18 k-points): 26 s on 4 vCPUs (AMD EPYC).", "Our DFT code, r²SCAN single point (28 atoms, 75 k-points): 13 s on 16 vCPUs (AMD EPYC).", "Our DFT code, r²SCAN single point with band energies, 3 runs (28 atoms, 18 k-points): from 14 s (bands at 16 k-points) to 36 s (bands at 17 k-points) on 16 vCPUs (AMD EPYC), summing to 68 s.", "Our DFT code, HSE06 single point with band energies (28 atoms, 18 k-points, bands at 2 k-points): 4.2 min on 32 vCPUs (AMD EPYC).", "Our DFT code, r²SCAN single point with band energies (28 atoms, 32 k-points, bands at 4 k-points): 14 s on 16 vCPUs (AMD EPYC).", "Our DFT code, r²SCAN DFPT Γ-point phonons, permittivity and Born charges with their ground state (28 atoms, 16 k-points, further k-points of its own for the field's response): 2.0 min on 16 vCPUs (AMD EPYC).", "pydefect, finite-size charge corrections, 46 runs: 2 to 5 s each on 4 vCPUs, summing to 2.5 min.", "Its runs, timed or not, include those on the perfect crystal, and any on an element, but not those behind its hull of competing phases."]}}